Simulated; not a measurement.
{"formula": "Cu3VSe4", "space_group": "P-43m", "property": "quasiparticle band gap", "method": {"name": "G₀W₀ from r²SCAN with the DFT code's correction for the incomplete basis, without phonons or spin–orbit coupling, but for the values that name the coupling", "program": "The DFT code, with the basis correction from", "known_error": "In our tests on 40 compounds of Cu, G₀W₀ from r²SCAN with the basis correction and the self-energy's diagonal alone missed 26 measured band gaps by 0.3 eV on average (by 14% in the median) and by 0.8 at worst, and was too wide in 6 and too narrow in 20. It lay from 0.19 eV below to 0.78 eV above the 14 measured optical gaps, which excitons can lower, and differed from them by 7% in the median. Spin–orbit coupling was included in those tests."}, "notes": ["For the gap with spin–orbit coupling, each band edge is moved as the coupling moves it in r²SCAN.", "Coordinates of k are in the reciprocal axes of the conventional cell."], "values": {"band_gap_eV": 1.64, "gap_type": "indirect", "valence_top_at": "R", "conduction_bottom_at": "X", "least_direct_gap_eV": 1.87, "least_direct_gap_at": "near k = (0.5, 0.5, 0.1)", "numerical_error_eV": 0.25, "quasiparticle_weight_at_valence_top": 0.71, "quasiparticle_weight_at_conduction_bottom": 0.68, "gap_between_the_same_states_in_r²SCAN_eV": 0.99, "gap_between_the_same_states_with_bare_exchange_eV": null, "band_gap_with_spin_orbit_eV": 1.62, "least_direct_gap_with_spin_orbit_eV": 1.87}, "structure": {"cell": {"a": 5.582}, "sites": [["Cu", "3c", 0, 0.5, 0.5], ["V", "1b", 0.5, 0.5, 0.5], ["Se", "4e", 0.2573, 0.2573, 0.2573]], "relaxed_in": "r²SCAN", "starting_structure": "a calculated one from the Materials Project"}, "ground_state": {"method": "r²SCAN", "program": "dft", "energy_above_hull_meV_per_atom": 0, "band_gap_eV": 0.99, "magnetic_order": "none"}, "notes_on_the_results": {"notes": ["On 54 k-points, with the screening and the empty bands cut off at 100 eV, G₀W₀'s gap is an unconverged 1.78 eV between the final edge states. Extrapolating the mesh, from 32 and 54 points, changes that by 0.00 eV. The DFT code's own correction for the incomplete basis, taken from two further runs on that finer mesh, one without it and one with it and with the program's own choice of bands and screening cutoff, changes it by −0.14 eV. An edge lies between the mesh's points, where the correction is interpolated. The numerical error is about ±0.25 eV, mostly from the basis. The basis's share of that error isn't measured for this crystal, but is taken as 40% of the correction, and at least 0.25 eV.", "An edge lies at a k-point that only the coarser mesh has, so the gap with bare exchange isn't given.", "The compact d levels of Cu and V converge very slowly with the basis in GW, so where they form a band edge, the gap rests on the DFT code's correction for that basis, and may be off by a few tenths of an eV. Its accuracy isn't established for V, where the error may be larger.", "Spin–orbit coupling changes r²SCAN's gap by under 0.02 eV.", "As is usual, this G₀W₀ takes only the self-energy's diagonal, and linearises the quasiparticle equation. The weights Z are from the runs without the basis correction.", "The DFT code gives the quasiparticle levels and their correction for the basis, and our own scripts extrapolate them in k-points and interpolate them onto a denser mesh of k-points."]}, "run_times": {"this_property": ["G₀W₀@r²SCAN quasiparticle energies with their ground state, 2 runs (8 atoms, 462 bands, 100 eV screening cutoff): 22 s (32 k-points) and 32 s (54 k-points) on 4 vCPUs (AMD EPYC).", "r²SCAN single point with band energies (8 atoms, 128 k-points, bands at 8 k-points): 10 s on 4 vCPUs (AMD EPYC).", "G₀W₀@r²SCAN quasiparticle energies without the basis correction, with their ground state (8 atoms, 54 k-points, 462 bands, 100 eV screening cutoff): 37 s on 4 vCPUs (Intel Xeon).", "G₀W₀@r²SCAN quasiparticle energies with the basis correction, with their ground state (8 atoms, 54 k-points, 317 bands, 100 eV screening cutoff): 38 s on 4 vCPUs (Intel Xeon).", "r²SCAN+SOC single point with band energies (8 atoms, 5×5×5 k-mesh, with a search for the band edges over many further k-points): 10 s on 16 vCPUs (AMD EPYC).", "Together these used 12 vCPU-minutes."]}}